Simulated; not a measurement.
{"formula": "SrMg3Pd2", "space_group": "P6/mmm", "property": "Bader charges", "method": {"name": "r²SCAN, with Bader's analysis of the density", "program": "our DFT code", "known_error": "In our tests on over 100 crystals, our DFT code's and VASP's mean charges of an element differed by 0.01 e in the median, and by about 0.3 e at most, in perchlorates, where our DFT code's match a calculation with all the electrons."}, "notes": ["A Bader charge is not an oxidation state: in a salt it's usually smaller, and in an alloy it also counts how the atoms share the space.", "Our own script averages the atoms' charges, and gives any maximum of the density on a bond between two like atoms of a non-metal or metalloid to those atoms.", "Electrons between the atoms, as in an electride, count as an atom's unless the density has a maximum there."], "caution": "The crystal's structure or ground state is in some doubt; see the notes after the results.", "values": {"mean_charges_e": {"Sr": 1.29, "Mg": 1.29, "Pd": -2.58}, "mean_basin_volumes_Å3": {"Sr": 21.8, "Mg": 9.7, "Pd": 40.5}}, "structure": {"cell": {"a": 6.007, "c": 4.222}, "sites": [["Sr", "1a", 0, 0, 0], ["Mg", "3g", 0.5, 0, 0.5], ["Pd", "2c", "1/3", "2/3", 0]], "relaxed_in": "r²SCAN", "starting_structure": "a calculated one from the Alexandria database"}, "ground_state": {"method": "r²SCAN", "program": "our DFT code", "energy_above_hull_meV_per_atom": 40, "magnetic_order": "ferromagnetic", "kind_of_order_is_decided_in_this_method": false}, "notes_on_the_results": {"notes": ["The remaining notes are on the crystal's structure and ground state.", "Another structure of this formula, one from Alexandria in space group P6/mmm too but with its atoms arranged differently, lies 30 meV per atom below the crystal.", "The magnetic order is undecided, since no order with opposed spins was tried. DFT often gives a metal weak moments that the real one lacks, so this one's may not be real."]}, "run_times": {"this_property": ["Our DFT code, r²SCAN single point with Bader charges (6 atoms, 768 k-points, spin-polarised): 78 s on 4 vCPUs (Intel Xeon)."]}}